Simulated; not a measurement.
{"formula": "LiCa3PtO6", "space_group": "R-3c", "property": "band gap", "method": {"name": "HSE06, without phonons or spin–orbit coupling", "program": "The DFT code, with its own PAW data", "known_error": "In our one test on a magnet of a 4d or 5d metal HSE06's gap was about 2 eV wider than the measured one, and in 44 magnetic insulators of 3d metals it missed by 0.7 eV on average."}, "notes": ["HSE06 with spin–orbit coupling isn't set up here for magnets.", "Spin–orbit coupling, which is left out, may change this gap.", "The remaining notes are on the crystal's structure and ground state.", "Without a U, r²SCAN can turn an insulating oxide or halide with moments into a metal.", "The magnetic orders were compared without spin–orbit coupling, which is strong on Pt, and can change which is lowest.", "r²SCAN can give a metal moments that are too large, or that the real one lacks, and can choose the wrong order."], "caution": "Some of these results are doubtful; see the notes after them.", "values": {"band_gap_eV": 0.67, "gap_type": null, "least_direct_gap_eV": null, "band_gap_with_spin_orbit_eV": null, "sizes_of_the_largest_moments_within_atomic_spheres_μB": {"Pt": 0.43, "O": 0.12}}, "structure": {"cell": {"a": 9.205, "c": 10.772}, "sites": [["Li", "6a", 0, 0, 0.25], ["Ca", "18e", 0.3581, 0, 0.25], ["Pt", "6b", 0, 0, 0], ["O", "36f", 0.0286, 0.1866, 0.3928]], "relaxed_in": "r²SCAN", "starting_structure": "a guess, made by putting other elements into a known structure and scaling its cell"}, "ground_state": {"method": "r²SCAN", "program": "dft", "energy_above_hull_meV_per_atom": 0, "band_gap_eV": 0.0, "band_gap_with_spin_orbit_eV": 0.0, "magnetic_order": "ferromagnetic"}, "notes_on_the_results": {"notes": ["By itself the majority spin has a gap of 4.34 eV, and the minority spin one of 0.67.", "The band edges were sought over the whole zone, but the least direct gap wasn't.", "HSE06's state is the lowest that the DFT code found in a search among other orbitals, spin states and valences, in the ground state's cell and magnetic order.", "It lies 10 meV per atom below the state that HSE06 reaches without a search, which has no gap.", "Its electrons have less symmetry than the structure, which wasn't relaxed in that state.", "A distortion would probably widen the gap.", "The search can miss a lower state, and doesn't try orders of the charges or orbitals that need a larger cell.", "The gap is from a k-mesh of 54 points, and changes by under 1% on one of 128.", "HSE06 can hold up moments and open a false gap in a compound of a 4d or 5d metal that is really a metal, as many ruthenates and molybdates are.", "The structure was relaxed as a metal's, since r²SCAN leaves it no gap.", "The remaining notes are on the crystal's structure and ground state.", "The Pt ions lie on a symmetry axis and, by a rough count from the net moment, may have their d level partly filled. Uniform strains that split it led to no clearly lower state, but no run started from a Jahn–Teller distortion that alternates from ion to ion. So r²SCAN could have missed a gap that needs such a distortion, or an order of the orbitals or charges.", "Spin–orbit coupling takes the ground state's largest spin moment from 0.32 to 0.21 μB."]}, "run_times": {"this_property": ["HSE06 single point (22 atoms, 54 k-points, spin-polarised): 88 s on 16 vCPUs (Intel Xeon).", "HSE06 search for a lower state of the electrons (22 atoms, 54 k-points, spin-polarised): 29 min on 16 vCPUs (Intel Xeon).", "HSE06 single point with a search for the band edges (22 atoms, 54 k-points, spin-polarised): 56 s on 16 vCPUs (Intel Xeon).", "HSE06 single point with a search for the band edges, on a denser k-mesh (22 atoms, 128 k-points, spin-polarised): 3.4 min on 16 vCPUs (Intel Xeon).", "Together these used 9.3 vCPU-hours."]}}